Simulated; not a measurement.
{"formula": "CrC6O6", "space_group": "Pnma", "property": "relaxed structure and ground state", "method": {"name": "revPBE+D3", "program": "dft", "in_general": "The crystal is relaxed with density functional theory in a plane-wave PAW code, using revPBE+D3, with spin. That is revPBE, a GGA functional, with the D3(BJ) correction for dispersion forces. DFT starts from a learned potential's guess (PET-MAD or PET-OMat) where that lies near the starting structure, and from the starting structure too where the guess goes far. A few collinear magnetic orders are tried wherever a moment survives, and the relaxation keeps the starting symmetry unless such an order lowers it. All this is at 0 K, for perfectly ordered crystals, without zero-point energy, spin–orbit coupling or a Hubbard U."}, "caution": "Some of these results are doubtful; see the notes after them.", "values": {"volume_Å3_per_atom": 15.59, "density_g_per_cm3": 1.8, "formation_energy_eV_per_atom": -0.732, "band_gap_eV": 3.58, "least_direct_gap_eV": 3.58, "magnetic_order": "none"}, "structure": {"cell": {"a": 11.674, "b": 11.061, "c": 6.277}, "sites": [["Cr", "4c", 0.1274, 0.25, 0.0602], ["C", "4c", 0.0397, 0.25, 0.8055], ["C", "4c", 0.2169, 0.25, 0.3123], ["C", "8d", 0.0302, 0.1293, 0.1764], ["C", "8d", 0.2228, 0.1275, 0.9434], ["O", "4c", 0.2719, 0.25, 0.4654], ["O", "4c", 0.4873, 0.25, 0.8503], ["O", "8d", 0.0297, 0.5563, 0.7539], ["O", "8d", 0.2203, 0.5526, 0.3723]], "relaxed_in": "revPBE+D3", "starting_structure": "a calculated one from the Materials Project", "before_relaxation": {"space_group": "Pnma", "cell": {"a": 11.506, "b": 10.864, "c": 6.204}, "sites": [["Cr", "4c", 0.1278, 0.25, 0.0609], ["C", "4c", 0.0393, 0.25, 0.804], ["C", "4c", 0.2177, 0.25, 0.3158], ["C", "8d", 0.0295, 0.1273, 0.1773], ["C", "8d", 0.224, 0.1256, 0.9426], ["O", "4c", 0.2726, 0.25, 0.4712], ["O", "4c", 0.4864, 0.25, 0.8535], ["O", "8d", 0.0311, 0.5528, 0.7538], ["O", "8d", 0.2192, 0.5491, 0.3697]]}}, "notes_on_the_results": {"notes": ["Relaxed CrC₆O₆: space group Pnma, 52 atoms in the primitive cell, 15.59 Å³ per atom, 1.80 g/cm³", "Neighbours: Cr has 6 C at 1.90 Å [CrC₆ octahedron]. C1, C2, C3 and C4 have 1 O at 1.15 to 1.16 Å and 1 Cr at 1.90 Å (O–C–Cr 179 to 180°). O1, O2, O3 and O4 have 1 C at 1.15 to 1.16 Å.", "The strongest bonds, judged by their lengths, form separate CrC₆O₆ groups, and the shortest contact between those is C–O at 3.24 Å.", "DFT ends in this structure both from the starting structure and from a learned potential's guess.", "Formation energy: −0.732 eV per atom, from antiferromagnetic bcc Cr (space group Im-3m), graphite (space group P6_3/mmc) and O₂ molecules.", "D3's coefficients for Cr aren't steady in this crystal. As its lengths go from 85% to 102%, their change moves D3's energy by 31 meV per atom, by the program s-dftd3. In our tests of HSE06+D3, crystals in which it moved by over 8 meV per atom typically came out 2% larger in volume than in r²SCAN+rVV10, and others 3% smaller. So this cell and its energy may be false.", "Magnetism: no moments survive from a start with parallel spins.", "Band gap (revPBE+D3): 3.58 eV, direct, at Γ."], "on_the_method": {"caveats": ["D3's coefficients for Cr aren't steady in this crystal. As its lengths go from 85% to 102%, their change moves D3's energy by 31 meV per atom, by the program s-dftd3. In our tests of HSE06+D3, crystals in which it moved by over 8 meV per atom typically came out 2% larger in volume than in r²SCAN+rVV10, and others 3% smaller. So this cell and its energy may be false.", "D3's coefficients change steeply with this crystal's size, which may have given it a false cell, energy, modulus or magnetic order."]}}, "run_times": {"this_calculation": ["The learned potential PET-OMat, first guess at the structure, which DFT may not use (52 atoms): 15 s on 4 vCPUs (AMD EPYC).", "revPBE+D3 single point, 2 runs (52 atoms, spin-polarised): 11 s (16 k-points) and 17 s (12 k-points) on 16 vCPUs (AMD EPYC).", "revPBE+D3 relaxation, 4 runs (52 atoms): from 11 s (8 k-points, 6 steps) to 25 s (12 k-points, 2 steps) on 16 vCPUs, summing to 62 s.", "revPBE+D3 single point with band energies, 2 runs (52 atoms, 12 k-points): 19 s (bands at 48 k-points) and 29 s (bands at 11 k-points) on 16 vCPUs.", "s-dftd3, D3 dispersion energies at several volumes (52 atoms): 1 s on 4 vCPUs (Intel Xeon).", "Together these used 38 vCPU-minutes."]}}